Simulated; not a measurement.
{"formula": "CaCo2(P2O7)2", "space_group": "P1", "property": "band gap and magnetic moments under pressure", "method": {"name": "r²SCAN+U (U = 2.3 eV on Co), from cells of slightly less and more volume with the shape and atoms relaxed, at 0 K", "program": "dft", "known_error": "In our tests of r²SCAN on nine mostly stiff crystals without moments, the gap's dE/d ln V was on average 1.0 eV from the measured one and its dE/dP 7 meV per GPa, though a soft crystal's error per GPa can be many times that, and those tests say nothing of a magnet's slopes."}, "notes": ["The remaining notes are on the crystal's structure and ground state.", "In our tests on oxides, the gap in r²SCAN with a U missed measured ones by 0.5 eV on average, and was about as often too wide as too narrow.", "r²SCAN+U can choose the wrong magnetic order, or give one to a crystal that really has none."], "caution": "The crystal's structure or ground state is in some doubt; see the notes after the results.", "values": {"gap_slope_with_pressure_meV_per_GPa": 32.0, "gap_slope_with_log_volume_eV": -2.56, "least_direct_gap_slope_with_log_volume_eV": -2.56, "log_moment_slope_with_log_volume": -0.02, "hydrostatic_bulk_modulus_GPa": 80.0}, "structure": {"cell": {"a": 6.343, "b": 6.25, "c": 6.965, "alpha": 65.37, "beta": 86.14, "gamma": 81.7}, "sites": [["Ca", "1a", 0.0619, -0.0719, 0.0887], ["Co", "1a", 0.217, 0.2032, 0.3992], ["Co", "1a", 0.516, 0.3559, 0.9697], ["P", "1a", 0.0019, 0.486, 0.9307], ["P", "1a", 0.2705, 0.6196, 0.5316], ["P", "1a", 0.4827, 0.9333, 0.824], ["P", "1a", 0.7379, 0.0659, 0.4154], ["O", "1a", 0.0748, 0.5933, 0.6907], ["O", "1a", 0.1985, 0.3164, 0.058], ["O", "1a", 0.2155, 0.52, 0.3764], ["O", "1a", 0.2652, 0.8855, 0.3949], ["O", "1a", 0.2708, 0.0621, 0.7134], ["O", "1a", 0.4702, 0.4988, 0.6566], ["O", "1a", 0.4617, 0.6731, 0.9603], ["O", "1a", 0.5372, 0.2279, 0.297], ["O", "1a", 0.5398, 0.0475, 0.9656], ["O", "1a", 0.662, 0.943, 0.6563], ["O", "1a", 0.8134, 0.8773, 0.341], ["O", "1a", 0.8373, 0.3243, 0.9463], ["O", "1a", 0.9136, 0.2076, 0.4192], ["O", "1a", 0.9303, 0.6832, -0.0064]], "relaxed_in": "r²SCAN+U (U = 2.3 eV on Co)", "starting_structure": "a calculated one from the Materials Project"}, "ground_state": {"method": "r²SCAN+U", "program": "dft", "energy_above_hull_meV_per_atom": 49, "band_gap_eV": 1.23, "magnetic_order": "antiferromagnetic", "kind_of_order_is_decided_in_this_method": false}, "notes_on_the_results": {"notes": ["With 2% less and more volume (steps of 0.02 in ln V), and the shape and atoms relaxed, in the same magnetic order, the pressure changes by +1.68 and −1.52 GPa, which is a bulk modulus of 80.0 GPa. Each 1% of volume changes a by 0.29%, b by 0.25% and c by 0.46%, and the angles too.", "The r²SCAN+U gap changes by +51 meV when squeezed and by −52 meV when stretched, so dE/d ln V is −2.56 eV and dE/dP is 32.0 meV per GPa.", "The gap stays direct, so the least direct gap has nearly the same slope.", "The integral of the spin density's size, which is 0.37 μB per atom, changes by +0.03% when squeezed and by −0.03% when stretched, so d ln m/d ln V is −0.02.", "The remaining notes are on the crystal's structure and ground state.", "The crystal's relaxation moved far from the starting structure."]}, "run_times": {"this_property": ["r²SCAN+U relaxation in a fixed cell, 9 runs (42 atoms, 90 k-points, spin-polarised): from 3.2 min (5 steps) to 5.7 min (6 steps) on 16 vCPUs (AMD EPYC), summing to 43 min.", "r²SCAN+U single point with band energies, 3 runs (42 atoms, 90 k-points, spin-polarised): from 2.0 min (bands at 47 k-points) to 2.2 min (bands at 50 k-points) on 16 vCPUs (AMD EPYC), summing to 6.2 min.", "Together these used 13 vCPU-hours."]}}